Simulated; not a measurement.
{"formula": "LaY", "space_group": "R3m", "property": "Bader charges", "method": {"name": "r²SCAN, with Bader's analysis of the density", "program": "our DFT code", "known_error": "In our tests on over 100 crystals, our DFT code's and VASP's mean charges of an element differed by 0.01 e in the median, and by about 0.3 e at most, in perchlorates, where our DFT code's match a calculation with all the electrons."}, "notes": ["Sites are numbered by element in the order of the structure's list, and are given only where an element's atoms differ by 0.05 e or more.", "A Bader charge is not an oxidation state: in a salt it's usually smaller, and in an alloy it also counts how the atoms share the space.", "Our own script averages the atoms' charges, and gives any maximum of the density on a bond between two like atoms of a non-metal or metalloid to those atoms.", "The remaining notes are on the crystal's structure and ground state.", "r²SCAN can give a metal moments that are too large, or that the real one lacks, and can choose the wrong order."], "caution": "Some of these results are doubtful; see the notes after them.", "structure": {"cell": {"a": 3.721, "c": 53.645}, "sites": [["La", "3a", 0, 0, 0], ["La", "3a", 0, 0, 0.111], ["La", "3a", 0, 0, 0.5026], ["Y", "3a", 0, 0, 0.3883], ["Y", "3a", 0, 0, 0.6115], ["Y", "3a", 0, 0, 0.891]], "relaxed_in": "r²SCAN", "starting_structure": "a calculated one from the Materials Project"}, "values": {"mean_charges_e": null}, "ground_state": {"method": "r²SCAN", "program": "our DFT code", "energy_above_hull_meV_per_atom": 2, "magnetic_order": "ferrimagnetic"}, "notes_on_the_results": {"notes": ["A run for this analysis departs from the ground state's: a moment differs by 0.59 μB. So one of the two isn't converged, or they are in different states. For that reason its figures, which follow, don't count as the crystal's values.", "Bader charges, in e, as each element's mean: La −0.04.", "The density has maxima away from the nuclei, whose 0.12 electrons per formula unit belong to no atom.", "Some are so faint that a small change of the density could remove them. Y has +0.16 e with them and about +0.04 without, so its charge is not settled.", "Where an element's atoms differ, their charges by site are: La1 +0.00, La2 −0.12 and La3 +0.02.", "The atoms' regions have mean volumes, in Å³, of: La 37.4 and Y 32.9."]}, "run_times": {"this_property": ["Our DFT code, r²SCAN single point with Bader charges, 2 runs (6 atoms, 512 k-points, spin-polarised): 15 min each on 4 vCPUs (Intel Xeon)."]}}